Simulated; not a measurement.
{"formula": "Na5AmO4", "space_group": "Immm", "property": "relaxed structure and formation energy", "method": {"name": "r²SCAN", "program": "dft", "known_error": "On compounds of Pa to Cm in our tests, with or without rVV10, it missed over 50 measured formation enthalpies by 0.07 to 0.08 eV per atom and 147 volumes by 2.2% on average."}, "notes": ["DFT took every step of the relaxation. No distortion of lower symmetry was looked for, except any that an order of spins or orbitals brings, so the crystal may be unstable against one.", "The values with spin–orbit coupling rest on a further run, with no atom moved and the spins started along c. All the others leave it out. With Pa to Cm we haven't tested the coupling's effect on the formation energy against measurement, and it can differ much between functionals and between programs.", "The hull is built from a list of measured and predicted phases of these elements, in the same method. Most of those were relaxed by a learned potential and then loosely by DFT, which in a few left the potential's cell as it was.", "In our tests the cohesive energies of Th to Cm missed by up to 1 eV per atom.", "The density takes Am's mass number as 243.", "A label such as Na1 counts that element's sites, in the structure's order.", "The formation energy is relative to bcc Na, distorted double hcp Am (antiferromagnetic in r²SCAN, unlike the real metal) and O₂ molecules.", "Our list of phases has no other structure of this formula, so none was compared.", "Nearly all the compounds of Am from which the hull is built are copies of like elements' compounds, so a missing competing phase is likelier than usual.", "A partly filled 5f shell has several states in r²SCAN, and a calculation can end in one that is up to 0.1 eV per atom above the lowest, with another gap and another ranking of the magnetic orders. In our tests against measurement, r²SCAN bound trivalent americium too weakly, by about 0.8 eV for each Am atom, and tetravalent by 0.4. So it can make americium divalent where it really isn't.", "The moments on americium are the spins alone, without the orbital moment. In trivalent americium, the usual kind, the orbital moment cancels the spin, so americium may really have no moment.", "Americium has no stable isotope, so this crystal is radioactive.", "r²SCAN can give a metal moments that are too large, or that the real one lacks, and can choose the wrong order."], "caution": "Some of these results are doubtful; see the notes after them.", "values": {"formation_energy_eV_per_atom": -1.813, "energy_above_hull_meV_per_atom": 42, "cohesive_energy_eV_per_atom": 3.72, "band_gap_eV": 0.0, "states_at_fermi_level_per_eV_per_atom": 0.03, "unenhanced_sommerfeld_coefficient_mJ_per_K2_per_mol_of_atoms": 0.07, "density_g_per_cm3": 4.71, "volume_Å3_per_atom": 14.88, "magnetic_order": "ferromagnetic", "kind_of_order_is_decided_in_this_method": false, "net_moment_μB_per_formula_unit": 6.0, "formation_energy_with_spin_orbit_eV_per_atom": -1.831, "band_gap_with_spin_orbit_eV": 0.0, "states_at_fermi_level_with_spin_orbit_per_eV_per_atom": 0.05, "dimensions_of_bonding": 3, "is_polar": false, "nearest_neighbours_Å": {"Na–O": 2.29, "Am–O": 2.36}, "neighbours": {"Na1": "4 O at 2.44 Å [NaO₄ square, angles 85 to 95°]", "Na2": "4 O (1 at 2.29, 2 at 2.34 and 1 at 2.43 Å) [NaO₄, with angles of 96, 101, 112 and 135°]", "Am": "6 O (4 at 2.36 and 2 at 2.49 Å) [AmO₆ octahedron, angles 80 to 100°]", "O1": "4 Na (2 at 2.29 and 2 at 2.44 Å) and 2 Am at 2.36 Å", "O2": "6 Na (4 at 2.34 and 2 at 2.43 Å) and 1 Am at 2.49 Å"}, "shortest_distances_of_other_pairs_Å": {"Na–Na": 2.66, "Na–Am": 3.16, "Am–Am": 3.6}, "lowest_mixture_of_other_formulas": [{"formula": "Na2O", "space_group": "Fm-3m", "share_of_atoms": 0.6, "formation_energy_eV_per_atom": -1.356, "structure_is_from": "the Materials Project"}, {"formula": "NaAmO2", "space_group": "I4_1/amd", "share_of_atoms": 0.4, "formation_energy_eV_per_atom": -2.602, "structure_is_by_analogy": true}], "energy_above_that_mixture_meV_per_atom": 42}, "structure": {"cell": {"a": 3.604, "b": 6.326, "c": 13.052}, "sites": [["Na", "2a", 0, 0, 0], ["Na", "8l", 0, 0.2333, 0.3245], ["Am", "2d", 0.5, 0, 0.5], ["O", "4h", 0, 0.2407, 0.5], ["O", "4j", 0.5, 0, 0.309]], "relaxed_in": "r²SCAN", "before_relaxation": {"source": "a guess, made by putting other elements into another crystal's structure, with its cell estimated from like compounds, by learned potentials and a fit to DFT's volumes", "space_group": "Immm", "cell": {"a": 3.606, "b": 6.349, "c": 12.896}, "sites": [["Na", "2a", 0, 0, 0], ["Na", "8l", 0, 0.2346, 0.3254], ["Am", "2d", 0.5, 0, 0.5], ["O", "4h", 0, 0.2443, 0.5], ["O", "4j", 0.5, 0, 0.3109]]}}, "notes_on_the_results": {"notes": ["The states at the Fermi level are averaged over about 0.1 eV. Its bands overlap so little that this average may be what gives it most of them, so they and the Sommerfeld coefficient are only rough.", "Another state ties with parallel spins, which are shown by convention.", "Through its 4 O, Na1 shares edges with 2 Na and 2 Am, and corners with 8 Na (Na–O–Na 91°) and 4 Am. Through its 4 O, Na2 shares edges with 3 Na and 2 Am, and corners with 12 Na (Na–O–Na 88 to 178°) and 1 Am. Through its 6 O, Am shares edges with 10 Na and 2 Am, and corners with 8 Na.", "The relaxed crystal is itself among the listed phases, one built by analogy with a form of Na₅NdO₄.", "The magnetic order is undecided, since the lowest states are too close to rank with confidence.", "Any gap is under 0.05 eV, as the valence and conduction bands touch or nearly do. r²SCAN puts the filled 5f levels of americium too high and the empty ones too low, which can close a gap, and then makes its magnetic order unreliable. Such salts are usually insulators, so the real crystal may well have a gap.", "With spin–orbit coupling it has no gap, as the valence and conduction bands, of both spins together, overlap by at least 0.02 eV. Without it there is none, as they touch."]}, "run_times": {"relaxation_and_ground_state": ["r²SCAN single point, 3 runs (10 atoms, spin-polarised): from 21 s (60 k-points) to 42 s (288 k-points, light settings) on 4 vCPUs (Intel Xeon), summing to 99 s.", "r²SCAN single point, 18 runs (spin-polarised): from 7 s (10 atoms, 360 k-points, light settings) to 1.8 min (40 atoms, 100 k-points, light settings) on 16 vCPUs, summing to 11 min.", "r²SCAN relaxation (10 atoms, 240 k-points, spin-polarised, 6 steps): 47 s on 16 vCPUs (Intel Xeon).", "r²SCAN single point with band energies, 3 runs (10 atoms, 768 k-points, spin-polarised): from 29 s (bands at 19 k-points) to 68 s (bands at 249 k-points) on 16 vCPUs, summing to 2.4 min.", "r²SCAN single point with density of states (10 atoms, 135 k-points, 1,080-point k-mesh for the density of states, spin-polarised): 11 s on 16 vCPUs (Intel Xeon).", "r²SCAN+SOC single point with density of states (10 atoms, 135 k-points, 1,080-point k-mesh for the density of states): 77 s on 16 vCPUs (Intel Xeon).", "r²SCAN+SOC single point with band energies (10 atoms, 135 k-points, bands at 16 k-points): 34 s on 16 vCPUs (Intel Xeon).", "Together these used 4.5 vCPU-hours."]}}